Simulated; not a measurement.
{"formula": "MgHgTe2", "space_group": "R3m", "property": "band gap", "method": {"name": "HSE06, without phonons or spin–orbit coupling, but for the values that name the coupling", "program": "dft", "known_error": "In our tests on 150 semiconductors to which it gave 1 to 4 eV, HSE06 missed the measured gap by 0.3 eV on average, and was up to about 1 eV too narrow in ionic ones."}, "notes": ["The change that spin–orbit coupling makes to the gap is from HSE06 made self-consistent with it.", "In our tests on 16 gaps under 4 eV, HSE06 with the coupling was 0.2 eV narrower than measured on average, and it can be 1 eV narrower in an ionic crystal.", "The remaining notes are on the crystal's structure and ground state.", "The ground state's two gaps alone don't show whether spin–orbit coupling has inverted the bands."], "values": {"band_gap_eV": 1.03, "gap_type": "direct", "valence_top_at": "Γ", "conduction_bottom_at": "Γ", "least_direct_gap_eV": 1.03, "band_gap_with_spin_orbit_eV": 0.73, "least_direct_gap_with_spin_orbit_eV": 0.73}, "structure": {"cell": {"a": 4.599, "c": 22.306}, "sites": [["Mg", "3a", 0, 0, 0], ["Hg", "3a", 0, 0, 0.4982], ["Te", "3a", 0, 0, 0.371], ["Te", "3a", 0, 0, 0.8746]], "relaxed_in": "r²SCAN+rVV10", "starting_structure": "a calculated one from the Alexandria database"}, "ground_state": {"method": "r²SCAN+rVV10", "program": "dft", "energy_above_hull_meV_per_atom": 11, "band_gap_eV": 0.62, "band_gap_with_spin_orbit_eV": 0.39, "magnetic_order": "none"}, "run_times": {"this_property": ["HSE06 single point (4 atoms, 108 k-points): 13 s on 16 vCPUs (AMD EPYC).", "HSE06+SOC single point (4 atoms, 108 k-points): 54 s on 16 vCPUs (AMD EPYC).", "Together these used 18 vCPU-minutes."]}}